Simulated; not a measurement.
{"formula": "FeNi", "space_group": "P4/mmm", "property": "magnetocrystalline anisotropy and orbital moments", "method": {"name": "r²SCAN with spin–orbit coupling, in the projected form, by second variation, summed by tetrahedra", "program": "dft", "known_error": "On 20 ferromagnetic metals in our tests, given their measured structures and orders, it had the measured easy direction for 16 and the anisotropy constant within a factor of two for 10, but another order can reverse its sign. r²SCAN has no unique form for spins that can tilt. On 60 random magnets with small cells, in the DFT code but with smearing, older PAW data and coarser k-meshes, the spin–orbit part in its multicollinear form, which we trust less, differed from the projected form's by a median of 21%, and had the other sign for 6. In the projected form, second variation came within 10% of self-consistent runs for 56 of the 58 of those that had both."}, "notes": ["The anisotropy field is 2K/M, the magnetic hardness is √(K/μ₀M²), and the bound on the energy product is for a coercivity as large as that field.", "The anisotropy is for 0 K, and includes the dipolar energy. We haven't tested the orbital moments against measurements.", "The remaining notes are on the crystal's structure and ground state.", "r²SCAN can give a metal moments that are too large, or that the real one lacks, and can choose the wrong order."], "values": {"anisotropy_constant_MJ_per_m3": 0.13, "anisotropy_energy_meV_per_magnetic_atom": 0.0094, "easy_axis": "c", "direction_is_clear_of_the_k_point_error": true, "anisotropy_field_T": 0.18, "magnetic_hardness_parameter": 0.22, "bound_on_the_energy_product_kJ_per_m3": 243, "spin_magnetisation_T": 1.84, "orbital_moments_μB": {"spins along c": {"Fe": 0.053, "Ni": 0.042}, "spins along [110]": {"Fe": 0.049, "Ni": 0.043}}}, "measured": ["The measured direction of the moments is along c (quoted by Goto et al., Scientific Reports, 2017).", "A measured direction is that of the real order, which may not be the calculated one, and can change with temperature.", "Measured on FeNi (L1_0, P4/mmm): magnetic anisotropy constant 1.3 MJ/m³ (298 K).", "Measured on FeNi (L1_0, P4/mmm): magnetic anisotropy constant 1.3 MJ/m³ (uniaxial Ku, partially ordered, order parameter 0.4).", "Measured on Ni50Fe50 (Fm-3m): saturation magnetisation 1.6 T (nominal composition, typical value).", "Measured on Fe50Ni50 (Fm-3m): saturation magnetisation 1.6 T (300 K, saturation flux density, quasi-static)."], "structure": {"cell": {"a": 2.513, "c": 3.533}, "sites": [["Fe", "1a", 0, 0, 0], ["Ni", "1d", 0.5, 0.5, 0.5]], "relaxed_in": "r²SCAN", "starting_structure": "a calculated one from the Materials Project"}, "ground_state": {"method": "r²SCAN", "program": "dft", "energy_above_hull_meV_per_atom": 0, "magnetic_order": "ferromagnetic"}, "notes_on_the_results": {"notes": ["Spin–orbit coupling is added to the collinear state by second variation. In r²SCAN the spin moments within atomic spheres are Fe 2.95, Ni 0.77 μB. The magnetic atoms are taken to be those of Fe and Ni.", "The easiest direction is c. Spins along [110] cost 0.0094 meV per magnetic atom more, and along [1 −1 0], the hardest, 0.0094. The barrier between the first two is K = 0.135 MJ/m³, to within about 0.052 from the k-points and how they are summed.", "In meV per magnetic atom, the energy along [110] less that along c is made of +0.0280 from spin–orbit coupling in second variation with smearing, −0.0007 from removing the smearing and −0.0180 from the dipolar fields between the atoms (without a sample's shape). Half the change in each element's spin–orbit energy is Fe +0.0485, Ni −0.0217. That splits what two elements cause together equally between them, and would add up to the first part if second order were exact.", "Orbital moments are means over a site's atoms, projected on orthogonalised (Löwdin) atomic orbitals, in second variation, and positive where parallel to the atom's spin.", "The dipolar part is summed over the spin density of the run without spin–orbit coupling. It leaves out each atom's field on itself, taking an atom to be all the points that lie nearest to it. With touching spheres as the atoms, it would be −0.0176 meV per magnetic atom, in place of −0.0180.", "In its projected form, r²SCAN sees the spin density only along the direction that is being tested, so a tilt of the spins away from that direction has no exchange field.", "The finest k-mesh has 13,824 points. The directions' energies are summed on it by tetrahedra, which have no smearing but converge more slowly with the k-mesh. The density, the spin and orbital moments and the elements' shares have a Gaussian smearing of 0.1 eV. The PAW data and the cutoff, of 561 eV, are the defaults of the DFT code.", "The remaining notes are on the crystal's structure and ground state.", "The crystal's relaxation began in space group Cmmm with 2 atoms in the primitive cell, and ended within 0.03 Å of the higher symmetry of space group P4/mmm."]}, "run_times": {"this_property": ["r²SCAN single point (2 atoms, 1,728 k-points, spin-polarised): 10 s on 4 vCPUs (Intel Xeon).", "NumPy and SciPy, dipolar sum over the spin density: 1 s on 4 vCPUs (Intel Xeon).", "r²SCAN single point with force-theorem magnetic anisotropy, continued from the converged state (2 atoms, 1,728 k-points, 13,824-point k-mesh for the non-self-consistent bands, spin-polarised): 73 s on 4 vCPUs (Intel Xeon).", "Together these used 5.6 vCPU-minutes."]}}